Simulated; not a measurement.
{"title": "Hydrogen abstraction by a radical, on α-cristobalite SiO₂(101) with 4.9 single silanols per nm²: first AlEt₃ monomer binds at O–H and loses Et as C₂H₆; and in this step the radical O takes a hydrogen from the grafted group's Et", "sort": "hydrogen abstraction by a radical", "process": "Steps of this sort occur in a plasma's half-cycle of atomic layer deposition. These molecules and this surface are one of many combinations that were calculated for comparison, and need not be a working process.", "equation": "O–AlEt₂* + O → O–AlEt(CH₂CH₂)* + OH", "notation": "A star marks what is bound to the surface. The atoms before a grafted atom count the surface's hydrogens that its ligands have taken, and it may be bonded to more. Et is ethyl.", "surface": "α-cristobalite SiO₂(101) with 4.9 single silanols per nm², carrying the product of O–H* + AlEt₃ → O–AlEt₂* + C₂H₆. Its Al atom is bonded to one O and one OH of the face's own", "molecules": ["AlEt₃, triethylaluminium", "O, oxygen atom"], "series": [{"series": "on several surfaces: first AlEt₃ monomer binds at X–H and loses Et as C₂H₆; and in this step the radical O takes a hydrogen from the grafted group's Et", "what_changes": "the surface", "here": "α-cristobalite SiO₂(101) with 4.9 single silanols per nm²"}, {"series": "on α-cristobalite SiO₂(101) with 4.9 single silanols per nm²: first MEt₃ binds at O–H and loses Et as C₂H₆; and in this step the radical O takes a hydrogen from the grafted group's Et", "what_changes": "the central atom M", "here": "Al"}, {"series": "on α-cristobalite SiO₂(101) with 4.9 single silanols per nm²: first AlL₃ binds at O–H and loses L as HL; and in this step the radical O takes a hydrogen from the grafted group's L", "what_changes": "the ligand L", "here": "Et"}, {"series": "on α-cristobalite SiO₂(101) with 4.9 single silanols per nm²: first AlEt₃ monomer binds at O–H and loses Et as C₂H₆; and in this step the radical R takes a hydrogen from the grafted group's Et", "what_changes": "the radical R", "here": "O"}], "method": {"slab": "The slab was cut from the bulk crystal, with two sheets of tetrahedra. Its lowest layers are held at the bulk's places, and their cut bonds are capped with H. Its top was annealed with the learned potential PET-MAD-S 1.6, and r²SCAN+rVV10 then chose among several forms. The cell has r²SCAN+rVV10's own lattice constants. For this record DFT relaxed all but the 40 held atoms of the slab's 126 (AlSi₃₂C₄H₂₅O₆₄), in a periodic cell of 12.86 by 12.86 Å at 99° (1.63 nm²) that is 25 Å high. Any DFT that went into making the slab beforehand, as for its lattice constants, was done in our DFT code, another plane-wave PAW code.", "dft": "Plane-wave PAW DFT in VASP 6.6.1, with a cutoff of 500 eV, the Γ point alone, Gaussian smearing of 0.01 eV and a dipole correction. Each gas is one molecule in a box, at the same cutoff. The PAW datasets are VASP's Al, C_GW_new, H_GW, O_GW_new and Si, whose projectors are applied in real space on slabs. Structures were converged on r²SCAN+rVV10's own forces, to 0.03 eV/Å unless a doubt says otherwise, by our optimiser, in which a learned potential only chooses the next point, or for some of this step's minima by a preconditioned L-BFGS on DFT's forces alone. Each energy is then a single point from a fresh start, with its total moment held at a whole number. Where a closed shell on a slab had orbitals that polarise easily, or a narrow gap, a start with opposed moments was tried too, and a triplet if that won, if the gap was narrow or, in r²SCAN+rVV10, if one atom had filled and empty levels close together. A molecule with a small gap was tried at other total moments. Other methods began from r²SCAN+rVV10's moments, and on a slab kept an open shell's total. The lowest state is given, and that search can miss a lower one. The values in HSE06-D3(BJ), rev-vdW-DF2 and RPBE are such single points on r²SCAN+rVV10's structures, and not those methods' own minima or saddles. RPBE has no dispersion term, so can put a state that dispersion binds, as it does a large adsorbed molecule, far too high. Short launches in RPBE start each run, seed its spins, and print the charges of r²SCAN+rVV10's orbitals, which they then hold still. Their energies and forces, of which VASP can warn, aren't used.", "search": "The radical was set down by rule at the 2 most open sites, and the path was sought in DFT from there, with no wider search. Another path, or another reaction altogether, may exist.", "zero_point_terms": "They are harmonic, from the vibrations of 8 atoms at and around the reacting bonds, with all the others held. Each is for r²SCAN+rVV10's own states, and needn't suit a method whose value is between others. DFT's are from central differences of 0.03 Å, which soften the turning of an X–H, so that a free H₂'s or HF's reads up to about 200i cm⁻¹. "}, "known_errors": ["This sort of step hasn't been checked against measurements. Where 17 of our saddles' energies from the gas were set against experiments, mostly for small molecules on silicon and metals, r²SCAN+rVV10 was off by 0.38 eV on average (70% of their mean size), and too low in 16. On the same structures the error was 0.30 eV (55%) in rev-vdW-DF2, 0.28 eV (51%) in RPBE. These checks, and any counts of repeated searches, are from calculations in our DFT code, another code. On our DFT code's structures for 81 cases, VASP's barriers and energies differed from that code's by a mean 0.016 eV in r²SCAN+rVV10 (1.4% of their mean size), by 0.009 eV or less in HSE06-D3(BJ) and RPBE (under 1%), and by 0.031 eV in rev-vdW-DF2 (3%). In the 38 quickest of 64 cases that were repeated whole, r²SCAN+rVV10's values differed by a median 0.013 eV (1%). But three of those searches ended with another path or site, and had values up to fourfold, or 1.5 eV, apart.", "In our DFT code, a finer k-mesh moved barriers and reaction energies by under 0.01 eV on average (under 1%), and by 0.17 eV at most.", "Energies are electronic ones, extrapolated to no smearing, with no zero-point, thermal or entropy terms and no spin–orbit coupling. They hold for this slab and coverage, and the slab's size wasn't varied for this case."], "doubts": ["Some of these results are doubtful; see the notes after them."], "reacting_bonds": {"site_and_mechanism": "from a CH₃ bonded to one C", "bonds_to_form": ["O127–H116"], "bonds_to_break": ["C113–H116"]}, "outcome": "No barrier was found along this path. DFT followed it downhill to the reacted state. It starts 0.09 eV below the reactants apart, with the gas's nearest atom 2.2 Å from one of the surface's.", "values": [{"quantity": "barrier from the path's start to its end", "definition": "No saddle was found, in r²SCAN+rVV10. The other methods didn't test that.", "eV": null, "withheld_because": ["Relaxed again in a lower electronic state, the path's end reacted further, so it isn't the equation's product."]}, {"quantity": "largest rise, with further reactions", "definition": "Each method's own largest rise from one state to a later one, between the reactants and the products, among the states that it calculated. In r²SCAN+rVV10 it's from the path's end to the products apart. It isn't that of the equation as written, since other bonds have changed too (in the path's end, C114–O127 formed).", "eV": null, "withheld_because": ["Relaxed again in a lower electronic state, the path's end reacted further, so it isn't the equation's product."]}, {"quantity": "reaction energy", "definition": "The energy of the products apart less that of the reactants apart. It's negative where the step releases energy. The surface after was relaxed from this path's end, and may not be in its lowest form.", "eV": {"r²SCAN+rVV10": -0.44, "HSE06-D3(BJ)": -0.25, "rev-vdW-DF2": -0.43, "RPBE": -0.36}, "agreement": "The slab's 3 methods with dispersion agree on the sign, and span 0.19 eV, or 43% of r²SCAN+rVV10's value. RPBE, without dispersion, has the same sign as r²SCAN+rVV10.", "zero_point_term_to_add_eV": {"r²SCAN+rVV10": -0.13}}, {"quantity": "reaction energy before anything leaves, with further reactions", "definition": "The energy of the path's end less that of the reactants apart. It isn't that of the equation as written, since other bonds have changed too (in the path's end, C114–O127 formed).", "eV": null, "withheld_because": ["Relaxed again in a lower electronic state, the path's end reacted further, so it isn't the equation's product."]}, {"quantity": "desorption energy of what leaves, with further reactions", "definition": "The energy of the products apart less that of the path's end. It includes the surface's relaxation afterwards, and no barrier to it was searched for. It isn't that of the equation as written, since other bonds have changed too (in the path's end, C114–O127 formed).", "eV": null, "withheld_because": ["Relaxed again in a lower electronic state, the path's end reacted further, so it isn't the equation's product."]}], "notes": ["A separate search over sites and conformers found no product of this equation alone that lies more than 0.05 eV below this path's.", "HSE06-D3(BJ)'s exact exchange is on VASP's coarser grid (PRECFOCK = Fast). "], "states": {"about": "All of these are r²SCAN+rVV10's, unless a key names another method. An atom's number is its place in the cell, and a bonded neighbour is any atom within about 1.3 times the sum of the covalent radii, which at a saddle can be a mere contact. Energies count from the surface before the step, with any arriving gas far away. Stiff vibrations are the harmonic ones above 1300 cm⁻¹, of the atoms around the reacting bonds alone. An atom's moment is that within its Voronoi cell. A slab's gap and edges are those of the whole thin slab at its k-points, surface states and underside included, so they aren't the material's own. Where a molecule has no bound empty level, its LUMO is a state of its box. The dipole is the whole cell's, and is positive where its positive end is on top. Bader's charges are from VASP's smooth valence density, in basins that critic2 found, and in tests lay up to 0.23 e from those of our DFT code (about 6% of Si's, and 10% of H's). ", "in_order": [{"state": "the surface before the step", "is": "a minimum", "lengths_Å": {"C113–H116": 1.09}, "bonded_neighbours_Å": {"C113": "H117 1.09, H116 1.09, H115 1.09, C114 1.54", "H116": "C113 1.09"}, "bader_charges_e": {"C113": 0.1, "H116": -0.01}, "gap_eV": {"r²SCAN+rVV10": 4.27, "HSE06-D3(BJ)": 5.11}, "band_edges_from_the_vacuum_eV": {"r²SCAN+rVV10": {"highest_filled": -5.91, "lowest_empty": -1.64}, "HSE06-D3(BJ)": {"highest_filled": -6.53, "lowest_empty": -1.42}}, "dipole_e_Å": -0.14}, {"state": "the arriving gas", "is": "an atom of O", "bonded_neighbours_Å": {"O127": "none"}, "bader_charges_e": {"O127": 0.0}, "moments_muB": {"molecule": 2.0, "O127": 2.0}}, {"state": "the path's start", "is": "no minimum, but the point from which DFT's free relaxation began, as a rule placed it", "energy_eV": -0.09, "lengths_Å": {"O127–H116": 2.18, "C113–H116": 1.11}}, {"state": "the path's end", "is": "a minimum", "lengths_Å": {"O127–H116": 0.97, "C113–H116": 3.25}, "bonded_neighbours_Å": {"C113": "H117 1.10, H115 1.10, C114 1.50, Al112 1.97", "H116": "O127 0.97", "O127": "H116 0.97, C114 1.47"}, "bader_charges_e": {"C113": -0.56, "H116": 0.61, "O127": -1.15}, "gap_eV": {"r²SCAN+rVV10": 4.4, "HSE06-D3(BJ)": 5.2}, "dipole_e_Å": 0.14, "other_bonds_since_the_reactants": "Al112–C113 and C114–O127 formed, and Al112–C114 parted"}, {"state": "the surface after the step", "is": "a minimum", "stiff_vibrations_per_cm": [1430, 1469, 2954, 3082, 3115, 3216], "bonded_neighbours_Å": {"C113": "H117 1.09, H115 1.10, C114 1.47, Al112 1.99"}, "bader_charges_e": {"C113": -0.53}, "moments_muB": {"cell": 1.0, "C114": 0.59}, "gap_eV": {"r²SCAN+rVV10": 2.36, "HSE06-D3(BJ)": 3.03}, "band_edges_from_the_vacuum_eV": {"r²SCAN+rVV10": {"highest_filled": -4.28, "lowest_empty": -1.92}, "HSE06-D3(BJ)": {"highest_filled": -4.77, "lowest_empty": -1.74}}, "dipole_e_Å": -0.14, "other_bonds_since_the_reactants": "Al112–C113 formed, and Al112–C114 parted"}, {"state": "the leaving gas", "is": "a molecule of HO", "lengths_Å": {"O127–H116": 0.97}, "stiff_vibrations_per_cm": [3688], "bonded_neighbours_Å": {"H116": "O127 0.97", "O127": "H116 0.97"}, "bader_charges_e": {"H116": 0.6, "O127": -0.6}, "moments_muB": {"molecule": 1.0, "O127": 0.95}, "homo_lumo_gap_eV": {"r²SCAN+rVV10": 2.33, "HSE06-D3(BJ)": 4.09}}]}, "structures": {"about": "Positions in Å of the reacting groups and the atoms that hold them, with the vacuum along +z. The slab is periodic in its plane, so two bonded atoms may be printed a cell apart. The minima and saddles are r²SCAN+rVV10's.", "the path's start": "Al112 2.87 11.51 15.07; C113 4.15 13.42 16.90; C114 3.05 13.33 15.84; H115 5.14 13.19 16.49; H116 4.23 14.43 17.35; H117 3.97 12.72 17.73; O127 4.67 16.30 18.36", "the path's end": "Al112 2.93 11.31 15.07; C113 3.01 13.11 15.86; C114 1.79 13.48 16.64; H115 3.08 13.77 14.98; H116 0.93 15.19 17.23; H117 3.92 13.29 16.45; O127 1.67 14.94 16.66"}, "notes_on_the_results": {"doubts": ["By the path's end, C114–O127 formed too. The equation doesn't show that, and the energies include it.", "A lower electronic state turned up at the path's end, and was relaxed there. The path itself was followed in a higher one.", "The total spin changes between the path's start and the path's end. The crossing between the spin states wasn't calculated, and may lie higher or slow the step."]}, "run_times": ["search for the lowest product with the learned potential PET-MAD and D3(BJ), 2 runs (127 to 134 atoms): 418 to 576 s each on 16 vCPUs (AMD EPYC).", "first guesses at the step's saddles with the learned potential PET-MAD and D3(BJ) (134 atoms): 420 s on 16 vCPUs (AMD EPYC).", "relaxations with a learned potential, and not DFT (126 atoms): 60 s on one shared H100.", "checks of the proposed structures with the learned potential PET-MAD and D3(BJ) (134 atoms): 118 s on 8 vCPUs (Intel Xeon).", "r²SCAN+rVV10 relaxation in VASP, with the learned potential PET-MAD choosing the steps (112 atoms): 765 s on 16 vCPUs (AMD EPYC).", "r²SCAN+rVV10 single point in VASP, after a rough start in RPBE, 14 runs (112 to 127 atoms): 261 to 7,016 s each on 32 vCPUs (AMD EPYC, Intel Xeon).", "r²SCAN+rVV10 relaxation of a molecule in VASP, with the learned potential PET-MAD choosing the steps, 3 runs (1 to 22 atoms): 120 to 2,821 s each on 8 vCPUs (AMD EPYC).", "r²SCAN+rVV10 single point of a molecule in VASP, after a rough start in RPBE, 3 runs (1 to 22 atoms): 206 to 421 s each on 8 vCPUs (AMD EPYC, Intel Xeon).", "r²SCAN+rVV10 relaxation in VASP, with the learned potential PET-MAD choosing the steps, 5 runs (126 atoms): 343 to 781 s each on 32 vCPUs (AMD EPYC).", "r²SCAN+rVV10 search for saddles and their ends in VASP, with the learned potential PET-MAD choosing the steps, 2 runs (127 atoms): 72,426 to 86,773 s each on 32 vCPUs (AMD EPYC, Intel Xeon).", "r²SCAN+rVV10 relaxation in VASP, by a preconditioned L-BFGS, 7 runs (125 to 127 atoms): 2,730 to 18,161 s each on 32 vCPUs (AMD EPYC).", "r²SCAN+rVV10 relaxation of a molecule in VASP, by a preconditioned L-BFGS (2 atoms): 474 s on 8 vCPUs (Intel Xeon).", "rev-vdW-DF2 single point of a molecule in VASP, after a rough start in RPBE, 2 runs (1 to 2 atoms): 138 to 205 s each on 8 vCPUs (AMD EPYC, Intel Xeon).", "RPBE single point of a molecule in VASP, after a rough start in RPBE, 2 runs (1 to 2 atoms): 88 to 118 s each on 8 vCPUs (AMD EPYC).", "HSE06-D3(BJ) single point of a molecule in VASP, after a rough start in RPBE, 2 runs (1 to 2 atoms): 78 to 144 s each on 8 vCPUs (AMD EPYC).", "rev-vdW-DF2 single point in VASP, after a rough start in RPBE, 3 runs (125 to 127 atoms): 211 to 364 s each on 16 vCPUs (AMD EPYC, Intel Xeon).", "RPBE single point in VASP, after a rough start in RPBE, 3 runs (125 to 127 atoms): 205 to 667 s each on 16 vCPUs (AMD EPYC, Intel Xeon).", "HSE06-D3(BJ) single point in VASP, after a rough start in RPBE, 3 runs (125 to 127 atoms): 510 to 898 s each on 32 vCPUs (AMD EPYC).", "r²SCAN+rVV10 force constants by finite differences in VASP, 3 runs (125 to 127 atoms): 2,831 to 4,124 s each on 32 vCPUs (AMD EPYC, Intel Xeon).", "r²SCAN+rVV10 force constants by finite differences in VASP, 2 runs (1 to 2 atoms): 680 to 1,259 s each on 8 vCPUs (AMD EPYC)."]}